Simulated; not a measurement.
{"material": "amorphous Sn₇₅Zr₁₁In₉Zn₅ oxide", "nominal_atomic_percent": {"In": 3.1, "O": 65.58, "Sn": 25.82, "Zn": 1.72, "Zr": 3.79}, "how_its_cells_were_made": "The learned potential PET-MAD-S 1.6 cooled 6 melts of about 100 atoms (starting temperature 3300 to 4000 K) at 72 to 260 K/ps, with its pressure corrected to DFT's, to 45% of their starting temperature, and then to 300 K in a few ps. VASP, in r²SCAN+rVV10 without spin, then relaxed each glass's atoms and volume at 0 K. Springs kept the hot anions from pairing. So fast a quench leaves more disorder than a real glass has, and the composition may really crystallise or unmix.", "cell": "Number 4 of 6. One cell's values scatter about the glass's.", "atoms_in_the_cell": {"In": 2, "O": 65, "Sn": 26, "Zn": 2, "Zr": 4}, "structure": {"method": "A learned potential's quench, last relaxed in r²SCAN+rVV10 by our DFT code.", "cubic_cell_side_angstrom": 10.856, "positions_angstrom": {"In": [[4.99, 7.88, 4.43], [7.08, 5.26, 9.65]], "O": [[1.33, 10.17, 4.42], [10.19, 8.01, 4.01], [9.26, 3.69, 2.43], [10.6, 0.19, 9.38], [1.78, 7.86, 2.18], [3.4, 0.35, 8.54], [10.12, 7.52, 7.19], [0.55, 1.94, 3.38], [0.22, 5.47, 3.77], [6.38, 7.08, 3.04], [3.59, 5.81, 3.66], [8.6, 1.16, 0.26], [4.83, 2.67, 4.18], [8.83, 10.35, 3.45], [3.94, 0.18, 5.04], [3.04, 7.51, 8.96], [2.07, 3.52, 5.13], [4.6, 9.16, 2.71], [6.43, 0.31, 8.63], [9.89, 4.59, 5.93], [3.42, 5.53, 7.2], [8.88, 2.22, 4.82], [5.44, 6.45, 5.95], [0.66, 10.72, 1.86], [5.23, 5.87, 9.02], [6.71, 1.58, 2.73], [3.05, 8.39, 4.73], [5.42, 4.21, 1.84], [4.03, 6.87, 1.08], [2.22, 3.14, 9.06], [8.2, 2.28, 8.35], [5.04, 1.27, 0.4], [7.66, 4.26, 0.5], [6.4, 0.99, 6.08], [4.27, 2.76, 7.19], [4.51, 9.08, 6.89], [2.98, 3.19, 1.91], [2.63, 9.39, 0.44], [0.95, 5.9, 0.78], [8.48, 10.03, 7.35], [1.94, 0.84, 10.62], [8.28, 6.86, 5.23], [3.02, 5.01, 10.54], [8.74, 6.76, 9.67], [9.83, 4.08, 9.78], [8.52, 9.36, 9.9], [8.02, 5.2, 7.72], [0.74, 5.55, 8.52], [1.41, 9.31, 7.45], [3.21, 0.71, 2.41], [7.39, 9.13, 1.68], [6.7, 9.11, 4.99], [1.94, 1.01, 6.52], [5.2, 9.16, 10.42], [0.44, 2.98, 0.63], [6.67, 8.09, 7.8], [7.23, 4.47, 4.03], [0.02, 2.42, 7.71], [0.71, 8.14, 9.89], [6.69, 3.49, 6.29], [6.73, 6.73, 0.5], [5.71, 3.42, 9.28], [10.21, 8.57, 1.16], [1.35, 6.67, 6.01], [8.83, 6.62, 2.13]], "Sn": [[4.79, 2.07, 2.19], [2.68, 5.37, 5.34], [9.53, 3.79, 7.78], [4.72, 7.28, 7.78], [6.41, 9.97, 6.82], [5.54, 8.23, 1.26], [2.37, 7.38, 0.07], [3.39, 2.03, 5.51], [9.23, 3.04, 0.57], [1.02, 4.44, 10.14], [10.29, 6.54, 5.41], [8.54, 0.4, 9.11], [7.12, 5.38, 5.86], [0.57, 9.93, 0.03], [3.63, 5.05, 1.78], [7.16, 5.29, 2.19], [3.93, 4.22, 8.73], [8.5, 7.88, 0.44], [6.17, 2.17, 7.78], [2.62, 9.93, 6.06], [8.6, 8.17, 8.23], [0.04, 6.94, 2.36], [3.96, 10.74, 10.34], [1.19, 7.43, 8.0], [6.91, 2.36, 4.58], [1.6, 1.69, 1.65]], "Zn": [[7.86, 0.25, 1.9], [10.59, 0.07, 3.75]], "Zr": [[10.29, 3.39, 4.11], [1.47, 1.27, 8.47], [2.58, 9.6, 2.95], [8.13, 8.49, 3.7]]}}, "density": {"method": "The volume that VASP's r²SCAN+rVV10 gave after the learned potential's quench.", "known_error": "It was 4% from the measured density (root mean square) in 45 oxide glasses and dense films.", "g_per_cm3": 6.3}, "thermal_conductivity": {"method": "Calculated by the harmonic theory of Allen and Feldman, in r²SCAN+rVV10 without spin, by our plane-wave PAW DFT code. That relaxed the cell's atoms again at its volume, to 0.003 eV/Å, and found its force constants by perturbation theory, at 500 eV and Γ. They were interpolated to 4×4×4 wavevectors, with the long-ranged forces of the Born charges. A mode's diffusivity sums its couplings to the others by the heat flux, and we gave that sum's delta function a Gaussian's standard deviation of 1.1 meV, which is four spacings of the lower half of the modes. The modes have Bose–Einstein statistics, and the structure is frozen at every temperature. Anharmonicity, the long free paths of sound waves, any electrons' heat and a film's interfaces are left out.", "known_error": "It usually reads low, and it failed its check on films. For about 55 bulk oxide glasses at room temperature, it gave a median 0.8 of the measured value, and 0.65 to 1.1 for eight in ten. About a quarter of those were measured as diffusivities, which we multiplied by our own heat capacities. For 19 oxide and nitride films the median was 0.8 too, but that range was 0.5 to 1.6, and it predicted the changes between one laboratory's films no better than assuming none. In–Zn and In–Ga–Zn oxides read 0.45 to 0.75, and no oxide of Hf or Zr could be checked. Other temperatures are nearly unchecked, and the cold values can be much lower still, as Si₃N₄'s was at 100 K.", "at_300_k_w_per_m_k": 0.822, "along_x_y_and_z_at_300_k_w_per_m_k": [0.797, 0.861, 0.806], "by_temperature_w_per_m_k": {"100 K": 0.449, "150 K": 0.598, "200 K": 0.7, "250 K": 0.771, "300 K": 0.822, "400 K": 0.884, "500 K": 0.918, "600 K": 0.938}}, "dielectric_response": {"method": "Perturbation theory in r²SCAN+rVV10 by our DFT code, on a shifted 2×2×2 mesh, with the ions' part from the harmonic modes at Γ. One soft mode can dominate that part in a cell.", "known_error": "These weren't themselves checked against measurements. In 356 oxide cells both constants were a median 2% above those of a method in VASP, whose static constant erred by about 25% against measured oxides. That one was 1.6 to 1.8 times too high for five of nine films with much La or Zr, and only 0.4 to 0.6 of the four highest measured constants, those of Nb₂O₅, SrTa₂O₆, LaLuO₃ and a bismuth borate.", "electronic_dielectric_constant": 4.23, "static_dielectric_constant": 14.1, "mean_born_charges_e": {"In": 3.4, "O": -2.11, "Sn": 4.09, "Zn": 2.27, "Zr": 4.9}}, "notes_on_the_results": {"remarks": ["1 of the 6 melts showed Bragg peaks at first, and ended amorphous only when cooled again, faster."]}, "run_times": ["r²SCAN+rVV10 relaxation, perturbation theory with a field and Allen–Feldman sums in our DFT code (99 atoms): 641 s on 16 vCPUs (AMD EPYC)."]}